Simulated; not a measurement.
{"property": "core-level binding energies and their shifts (XPS)", "surface": "amorphous SiO₂ with 4.1 OH per nm²", "species": "Hf(MeCp)2Me(OMe) (methoxo(methyl)bis(methylcyclopentadienyl)hafnium), adsorbed whole. No atom of it is within bonding distance of the surface. It accepts 1 hydrogen bond.", "structure_from": "r²SCAN+rVV10 in our DFT code relaxed it, after a search with a learned potential. It's the lowest structure found in which the adsorbate stays whole, and its reactions, which may lead lower, weren't searched for. In that functional it lies at -1.51 eV from the clean slab and the free adsorbate.", "series": ["Core levels after adsorption of compounds of Hf on amorphous SiO₂ with 4.1 OH per nm², changing the ligands", "Core levels after adsorption of Hf(MeCp)2Me(OMe) on hydroxylated amorphous oxides, changing the oxide", "Core levels after adsorption of Hf(MeCp)2Me(OMe) on the metals, nitrides and oxides that meet in selective deposition, changing the surface", "Core levels after adsorption of Hf(MeCp)2Me(OMe) on amorphous SiO₂, changing how the surface is ended"], "slab": "The slab was cut from a glass that the learned potential PET-MAD-S 1.6 quenched from the melt, and that r²SCAN+rVV10 relaxed to zero stress. Its lower part is held, and the cut bonds there are capped with H or OH. That potential chose which silanols to condense, and annealed the top, and r²SCAN+rVV10 then chose among several forms. Here its cell has 61 O, 29 Si, 32 H, Hf and 14 C in all, on 1.45 nm², which makes 0.69 of the added species per nm². This is one patch of 1.5 nm² of one glass, whose sites differ from each other and from other patches'. It has strained small rings, and hollows about 5 Å deep. The clean face is metastable, as a rearranged form of a slab of 101 atoms lies about 1.6 eV lower in r²SCAN+rVV10.", "definition": "A binding energy is the energy that takes one electron out of that atom's core shell, with the other electrons relaxed and the nuclei held, as in the main line of an X-ray photoelectron spectrum (XPS). It counts from the clean face's vacuum level, with the substrate's own lines held where they are on the clean face, as spectra are aligned in practice. A measured spectrum counts from the sample's Fermi level, and so lies several eV lower, so it's the distances between the lines here, the substrate's included, that compare with one. A shift is this line less the other, so that a positive one is a higher binding energy. Its initial-state part is the change in the depth of the shell's Kohn–Sham level without a hole, and its final-state part is the rest, which is negative where the hole is better screened. Satellites, multiplets and vibrations are left out.", "method": "Plane-wave PAW DFT in VASP 6.6.1, in r²SCAN, HSE06 and PBEsol, all on that one structure, with a cutoff of 450 eV, real-space projectors, Gaussian smearing of 0.05 eV, the Γ point, and the Coulomb kernel cut off across the vacuum. The PAW files are O, Si_GW, H, Hf_sv_GW and C. Each energy is the difference of two self-consistent total energies, with and without the hole (ΔSCF). The hole is spherical and has no spin, and the rest of the core is frozen. The runs have no spin. The electron leaves the slab. Our own classical correction turns the thin slab, with a hole in every cell, into a thick solid with one hole. It treats the hole as a charge in a layered dielectric (after Komsa and Pasquarello, Phys. Rev. Lett. 110, 095505, 2013), whose permittivity is the slab's own answer to a field in r²SCAN. With a hole the bands' fillings are held, with few or no empty bands, so VASP's warnings of too few bands and of their order are expected. The energy is minimised until a step gains under 3 meV, or for at most 16 steps (twice, if those still gain over 30), in PBEsol from the ground state's orbitals, and then in each other functional from the last one's. That aims at the state which grows out of the ground state, though where the hole pulls an empty level down, electrons can drift into it. Charges are Bader's, from critic2, and count the hole's own. They're only a rough guide to a shift, since a hole makes its atom's basin swell, and the border between two atoms of one element moves easily. So a species' gain of Bader electrons overstates what the hole draws from the slab, most of all where its atom is bonded to the surface. A bond here is a distance within about 0.4 Å of the sum of two covalent radii.", "scale": "The calculation gives only differences, so each functional is made to match one measured line of each element, which no shift depends on: Hf 4f7/2 at 14.2 eV from the Fermi level in hafnium (as given by the X-Ray Data Booklet), with HSE06 made to match r²SCAN on HfCl4 gas instead; O 1s at 539.9 eV in H2O gas (as given by Ozaki et al., 2016); C 1s at 290.84 eV in CH4 gas (as given by Wang and Chong, 2025); Si 2p3/2 at 107.1 eV in SiH4 gas (our estimate from the 107.3 eV that Ozaki et al., 2016 give for Si 2p, which we take for the doublet's centre). ", "known_errors": "Our lab check was on OH, water and small molecules on oxides, half of them on TiO₂. r²SCAN missed 14 measured shifts between two lines of one element in one sample by 0.30 eV on average, or 11% of their mean size (HSE06 by 0.31 eV and PBEsol by 0.29 eV), and by 1.1 at most, and had the right sign in 14 of the 14 of 0.2 eV or more. It missed 4 distances between lines of unlike elements by 0.34 eV on average, or 0.16% (HSE06 by 0.26 eV and PBEsol by 0.53 eV), and by 0.5 at most. That met our own marks. It had no case like this one, with such a species on this sort of substrate, so these values' errors may be larger. A transition metal's own line in a compound is less sure: r²SCAN missed 6 measured shifts of Ti, Cr, Fe and Co between gases by 0.45 eV on average, or 18% (HSE06 by 0.30 eV). The scale of Hf is set in a metallic crystal, and carries over to other materials less well. On such scales r²SCAN's binding energies of gases were off from measurements by -0.1 to +0.1 eV for Sn, -1.2 to -0.3 eV for Ti, -1.1 to -0.3 eV for Cr, +0.3 to +0.4 eV for Fe and +0.2 to +0.9 eV for Co (at most 0.3%), and no other element was tested. A distance between such a line and another element's has that error too, and shifts between like compounds should be surer. On the molecules by which we chose the PAW files, r²SCAN's shifts differed on average from those of all-electron PySCF, whose whole core relaxes, by 0.04 eV for Hf (2%; 3 molecules; 0.25 eV in the final-state part alone), 0.03 eV for O (2%; 8 molecules; 0.05 eV in the final-state part alone), 0.05 eV for C (1%; 10 molecules; 0.03 eV in the final-state part alone) and 0.18 eV for Si (7%; 6 molecules; 0.11 eV in the final-state part alone). In tests on a few insulators and semiconductors, a line moved by 0.03 eV on average and 0.16 at most with the holes twice as far apart, at the same coverage (21 holes, in PBEsol); by 0.03 eV on average and 0.10 at most with a thicker slab (9 holes, in PBEsol); by 0.01 eV on average and 0.08 at most with a finer k-mesh (15 holes, in PBEsol); by 0.03 eV on average and 0.13 at most with a cutoff of 600 eV and exact projectors (9 holes, in r²SCAN). Between our thin slabs of one compound, the distance of the substrate's own lines from each other varies by up to about 0.4 eV (0.7 in SrTiO₃). No shift of a surface species from a free molecule was checked against measurements, and such a one also has the error of the face's vacuum level. The lines are for this coverage, and include the field of the species in the other cells. In three PBEsol tests outside metals, a quarter of the coverage moved a line by 0.14 to 0.37 eV, or 14 to 27% of the species' change to the vacuum level. A line also depends on its structure: bonds 0.02 Å shorter moved one molecule's Hf 4f by 0.22 eV.", "substrate": {"about": "Its own lines are of a hole on one atom near the clean slab's middle, which is only 5 Å under its outermost atoms, moved by their initial-state shifts to the mean of that element's atoms there.", "binding_energy_eV": {"Si 2p3/2": {"r²SCAN": 108.86, "HSE06": 108.91, "PBEsol": 108.59}, "O 1s": {"r²SCAN": 538.2, "HSE06": 538.17, "PBEsol": 538.16}}, "standard_deviation_of_those_atoms'_levels_in_r²SCAN_eV": {"Si": 0.18, "O": 0.16}, "electronic_permittivity_in_the_slab's_middle_in_r²SCAN": 2.3, "change_of_the_vacuum_level_from_the_clean_face's_in_r²SCAN_eV": -0.43}, "lines": [{"line": "Hf 4f7/2", "atom": "Hf1", "which_is": "Hf in Hf(MeCp)2Me(OMe) (which has no bond to the surface), bonded to O and 11 C", "atoms_like_it_with_itself": 1, "bond_lengths_ang": {"O": [2.01], "C": "2.24 to 2.55"}, "height_over_the_clean_face's_outermost_heavy_atom_ang": 0.9, "binding_energy_eV": {"r²SCAN": 21.31, "HSE06": 21.16, "PBEsol": 21.07}, "shifts": [{"from": "free Hf(MeCp)2Me(OMe)'s Hf bonded to O and 11 C", "eV": {"r²SCAN": 0.48, "HSE06": 0.47, "PBEsol": 0.46}, "initial-state_part_in_r²SCAN_eV": 1.1, "final-state_part_in_r²SCAN_eV": -0.62}], "in_r²SCAN": {"bader_charge_without_and_with_the_hole_e": [2.2, 2.11], "species'_gain_of_bader_electrons_with_the_hole": 0.06, "correction_for_the_hole's_images_already_included_eV": 2.43}}, {"line": "O 1s", "atom": "O2", "which_is": "O in Hf(MeCp)2Me(OMe) (which has no bond to the surface), bonded to C and Hf", "atoms_like_it_with_itself": 1, "bond_lengths_ang": {"C": [1.42], "Hf": [2.01]}, "hydrogen_bonds": ["accepted from O, 1.57 Å from the H"], "height_over_the_clean_face's_outermost_heavy_atom_ang": 1.2, "binding_energy_eV": {"r²SCAN": 537.09, "HSE06": 537.01, "PBEsol": 537.24}, "shifts": [{"from": "the substrate's own line", "eV": {"r²SCAN": -1.11, "HSE06": -1.16, "PBEsol": -0.93}, "initial-state_part_in_r²SCAN_eV": -0.47, "final-state_part_in_r²SCAN_eV": -0.64}, {"from": "free Hf(MeCp)2Me(OMe)'s O bonded to C and Hf", "eV": {"r²SCAN": 0.65, "HSE06": 0.66, "PBEsol": 0.62}, "initial-state_part_in_r²SCAN_eV": 1.22, "final-state_part_in_r²SCAN_eV": -0.57}], "in_r²SCAN": {"bader_charge_without_and_with_the_hole_e": [-1.21, -0.72], "species'_gain_of_bader_electrons_with_the_hole": 0.09, "correction_for_the_hole's_images_already_included_eV": 2.45}}, {"line": "C 1s", "atom": "C3", "which_is": "C in Hf(MeCp)2Me(OMe) (which has no bond to the surface), bonded to H, 2 C and Hf", "atoms_like_it_with_itself": 8, "bond_lengths_ang": {"H": [1.08], "C": [1.41, 1.42], "Hf": [2.55]}, "height_over_the_clean_face's_outermost_heavy_atom_ang": 1.3, "binding_energy_eV": {"r²SCAN": 290.01, "HSE06": 290.08, "PBEsol": 290.07}, "shifts": [{"from": "free Hf(MeCp)2Me(OMe)'s C bonded to H, 2 C and Hf (the mean of 8 such atoms, at 289.80 eV in r²SCAN, which lie from 289.61 to 289.94)", "eV": {"r²SCAN": 0.21, "HSE06": 0.2, "PBEsol": 0.17}, "initial-state_part_in_r²SCAN_eV": 0.85, "final-state_part_in_r²SCAN_eV": -0.64}], "in_r²SCAN": {"bader_charge_without_and_with_the_hole_e": [-0.09, -1.28], "species'_gain_of_bader_electrons_with_the_hole": 0.06, "range_of_the_like_atoms'_initial-state_shifts_from_this_one_eV": [-0.09, 0.13], "correction_for_the_hole's_images_already_included_eV": 2.43}}, {"line": "C 1s", "atom": "C4", "which_is": "C in Hf(MeCp)2Me(OMe) (which has no bond to the surface), bonded to 3 C and Hf", "atoms_like_it_with_itself": 2, "bond_lengths_ang": {"C": [1.42, 1.42, 1.5], "Hf": [2.53]}, "height_over_the_clean_face's_outermost_heavy_atom_ang": 0.9, "binding_energy_eV": {"r²SCAN": 290.23, "HSE06": 290.31, "PBEsol": 290.34}, "shifts": [{"from": "free Hf(MeCp)2Me(OMe)'s C bonded to 3 C and Hf", "eV": {"r²SCAN": 0.23, "HSE06": 0.22, "PBEsol": 0.22}, "initial-state_part_in_r²SCAN_eV": 0.88, "final-state_part_in_r²SCAN_eV": -0.65}], "in_r²SCAN": {"bader_charge_without_and_with_the_hole_e": [-0.11, -1.26], "species'_gain_of_bader_electrons_with_the_hole": 0.05, "range_of_the_like_atoms'_initial-state_shifts_from_this_one_eV": [0.0, 0.06], "correction_for_the_hole's_images_already_included_eV": 2.42}}, {"line": "C 1s", "atom": "C5", "which_is": "C in Hf(MeCp)2Me(OMe) (which has no bond to the surface), bonded to 3 H and O", "atoms_like_it_with_itself": 1, "bond_lengths_ang": {"H": [1.09, 1.09, 1.09], "O": [1.42]}, "height_over_the_clean_face's_outermost_heavy_atom_ang": 2.0, "binding_energy_eV": {"r²SCAN": 291.86, "HSE06": 291.84, "PBEsol": 291.79}, "shifts": [{"from": "free Hf(MeCp)2Me(OMe)'s C bonded to 3 H and O", "eV": {"r²SCAN": 0.12, "HSE06": 0.12, "PBEsol": 0.08}, "initial-state_part_in_r²SCAN_eV": 0.71, "final-state_part_in_r²SCAN_eV": -0.59}], "in_r²SCAN": {"bader_charge_without_and_with_the_hole_e": [0.49, -0.57], "species'_gain_of_bader_electrons_with_the_hole": 0.06, "correction_for_the_hole's_images_already_included_eV": 2.51}}, {"line": "C 1s", "atom": "C6", "which_is": "C in Hf(MeCp)2Me(OMe) (which has no bond to the surface), bonded to 3 H and Hf", "atoms_like_it_with_itself": 1, "bond_lengths_ang": {"H": [1.09, 1.1, 1.1], "Hf": [2.24]}, "height_over_the_clean_face's_outermost_heavy_atom_ang": 3.1, "binding_energy_eV": {"r²SCAN": 288.55, "HSE06": 288.57, "PBEsol": 288.65}, "shifts": [{"from": "free Hf(MeCp)2Me(OMe)'s C bonded to 3 H and Hf", "eV": {"r²SCAN": 0.37, "HSE06": 0.35, "PBEsol": 0.34}, "initial-state_part_in_r²SCAN_eV": 0.95, "final-state_part_in_r²SCAN_eV": -0.58}], "in_r²SCAN": {"bader_charge_without_and_with_the_hole_e": [-0.37, -1.21], "species'_gain_of_bader_electrons_with_the_hole": 0.05, "correction_for_the_hole's_images_already_included_eV": 2.58}}, {"line": "C 1s", "atom": "C7", "which_is": "C in Hf(MeCp)2Me(OMe) (which has no bond to the surface), bonded to 3 H and C", "atoms_like_it_with_itself": 2, "bond_lengths_ang": {"H": [1.09, 1.09, 1.09], "C": [1.49]}, "height_over_the_clean_face's_outermost_heavy_atom_ang": 2.2, "binding_energy_eV": {"r²SCAN": 290.43, "HSE06": 290.43, "PBEsol": 290.39}, "shifts": [{"from": "free Hf(MeCp)2Me(OMe)'s C bonded to 3 H and C", "eV": {"r²SCAN": -0.07, "HSE06": -0.07, "PBEsol": -0.11}, "initial-state_part_in_r²SCAN_eV": 0.52, "final-state_part_in_r²SCAN_eV": -0.59}], "in_r²SCAN": {"bader_charge_without_and_with_the_hole_e": [-0.08, -1.15], "species'_gain_of_bader_electrons_with_the_hole": 0.05, "correction_for_the_hole's_images_already_included_eV": 2.52}}], "agreement_of_the_functionals": {"shifts_whose_sign_they_agree_on": 6, "shifts_whose_sign_they_disagree_on": 0, "other_shifts_within_0.1_eV_of_zero_in_one_or_more": 2, "their_mean_span": "0.06 eV, or 14% of the shifts' mean size"}, "clean_face's_top_atoms'_binding_energies_in_r²SCAN_eV": ["O bonded to H and Si, 0.0 Å deep: 537.80", "O bonded to H and Si, 0.4 Å deep: 538.92", "O bonded to 2 Si, 2.8 Å deep: 538.15"], "structure": {"about": "In Å, with z along the outward normal. The atoms with lines are numbered, and the rest of the species and the slab's nearest atoms follow.", "cell_ang": [[12.048, 0.0, 0.0], [-0.184, 12.041, 0.0], [0.0, 0.0, 24.0]], "atoms": ["Hf1 0.00 0.00 0.00", "O2 -1.67 1.10 0.24", "C3 1.63 1.94 0.37", "C4 -1.70 -1.87 0.01", "C5 -1.85 2.26 1.04", "C6 0.29 -0.24 2.21", "C7 3.38 0.23 1.25", "C -1.54 -1.46 -1.34", "C -2.94 -1.74 0.85", "C -0.47 -2.43 0.42", "C 0.44 -2.38 -0.66", "C -0.21 -1.77 -1.75", "H -2.29 -0.96 -1.94", "H -3.31 -2.72 1.13", "H -3.73 -1.23 0.31", "H -2.74 -1.18 1.77", "H -0.27 -2.84 1.40", "H 1.46 -2.74 -0.65", "H 0.21 -1.58 -2.72", "C 2.43 0.77 0.23", "C 2.22 0.29 -1.09", "C 1.31 1.15 -1.75", "C 0.96 2.18 -0.85", "H 1.55 2.53 1.27", "H 4.37 0.66 1.08", "H 3.47 -0.85 1.18", "H 3.06 0.50 2.26", "H 2.68 -0.59 -1.51", "H 0.97 1.06 -2.77", "H 0.29 3.00 -1.04", "H 0.50 0.72 2.68", "H -0.63 -0.64 2.66", "H 1.10 -0.92 2.50", "H -1.60 2.04 2.08", "H -2.89 2.57 0.99", "H -1.23 3.09 0.69", "H -2.98 0.89 -0.58", "H -7.22 -0.97 -1.05", "O -7.56 -1.88 -0.92", "H -2.98 -3.26 -1.32", "H 3.32 2.48 -1.64", "O -0.67 4.94 -2.24", "O -3.80 0.92 -1.18", "O -1.00 2.59 -3.38", "O -8.72 -3.89 -2.12", "O -0.99 -2.65 -4.91", "O -3.73 -3.86 -1.33", "O -1.29 0.00 -4.45", "O -2.85 3.33 -1.75", "O -7.86 -1.86 -3.56", "Si -1.78 3.92 -2.80", "H -5.57 0.41 -1.19", "O -6.48 0.46 -1.54", "Si -7.53 -2.80 -2.24", "O 1.16 2.45 -5.50", "O -4.22 -2.79 -3.70", "Si -1.81 1.55 -4.36", "O -3.31 1.59 -3.75", "O 4.22 2.81 -1.76", "Si -1.67 -1.26 -5.44"]}, "run_times": ["the ground state of a slab in VASP, in PBEsol and then r²SCAN and then HSE06, with its answer to a field (137 atoms): 1,296 s on 16 vCPUs (Intel Xeon).", "a core hole of a slab in VASP, in PBEsol and then r²SCAN and then HSE06, 7 runs (137 atoms): 467 to 1,079 s each on 16 vCPUs (AMD EPYC)."]}